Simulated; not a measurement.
{"formula": "La2Ag5Zn5", "space_group": "Pmmm", "property": "orbital make-up of the electronic states", "method": {"name": "r²SCAN, with Löwdin's projections of the states", "program": "our DFT code", "known_error": "In our tests on 61 crystals, our DFT code and VASP agreed within 0.05 eV on a centre and 1 point on a share nine times in ten, but another choice of orbitals often changes a share by 10 to 60% of itself, and typically moves a centre by 0.1 eV, or by 0.3 for an early metal's d and 0.7 for a metal's p."}, "notes": ["Our DFT code projects the states on free atoms' orbitals, made orthogonal by Löwdin's method, and our own script averages over energy, so counts and shares are approximate.", "A shell's centre is the mean energy of the middle 80% of its filled states, over all its element's atoms, and its marks are the means around their 10% and 90% points. Its count includes its share of the bonds, so a formally empty shell has one too.", "In our tests against measurement (in arXiv:1505.05245 and arXiv:2007.11150), r²SCAN put the d states of Zn and Cd 1.6 to 3.2 eV too high.", "Energies are from the Fermi level, and states are counted down to −12 eV, or −17 for La 5d and Zn 3d. A shell may have gaps between its marks, so its centre is a mean and needn't be a level. Weight in a distant band can pull a mark far out, and the centre too.", "Densities of states are of both spins, and are converged to about 5%, except beside narrow peaks and in dips. Those at the Fermi level are averaged over about 0.1 eV, so beside a steep edge they take in its tail.", "The d shell of La is wide enough to take in part of the neighbours' states, so its weight in the filled states and at the Fermi level can be too high.", "The f shell of La is empty in the free atom, so its count is mixed in from other states, and its weight in the filled states and at the Fermi level depends much on the projection."], "caution": "Some of these results are doubtful; see the notes after them.", "structure": {"cell": {"a": 4.311, "b": 5.681, "c": 9.579}, "sites": [["La", "1a", 0, 0, 0], ["La", "1g", 0, 0.5, 0.5], ["Ag", "1d", 0.5, 0, 0.5], ["Ag", "4v", 0.5, 0.2505, 0.2433], ["Zn", "1f", 0.5, 0.5, 0], ["Zn", "2q", 0, 0, 0.3343], ["Zn", "2r", 0, 0.5, 0.1564]], "relaxed_in": "r²SCAN", "starting_structure": "a calculated one from the Alexandria database"}, "values": {"filled_shells": {"La 5d": {"electrons_per_atom": 2.6, "centre_eV": -2.0, "lower_mark_eV": -6.1, "upper_mark_eV": -0.2}, "La 4f": {"electrons_per_atom": 0.2, "centre_eV": -1.75, "lower_mark_eV": -5.7, "upper_mark_eV": -0.1}, "Ag 4d": {"electrons_per_atom": 9.8, "centre_eV": -5.08, "lower_mark_eV": -6.3, "upper_mark_eV": -4.2}, "Zn 3d": {"electrons_per_atom": 10.0, "centre_eV": -7.55, "lower_mark_eV": -7.9, "upper_mark_eV": -6.9}}, "states_at_the_fermi_level_per_eV_per_atom": 0.51, "mean_states_per_eV_per_atom_in_ranges_from_the_fermi_level": {"−1.5 to 0 eV": 0.45, "−0.3 to 0 eV": 0.52, "0 to 0.3 eV": 0.51, "0 to 1.5 eV": 0.51}, "shares_at_the_fermi_level_percent": {"La 5d": 46, "La 4f": 4, "Ag 4d": 4, "Zn 3d": 1, "the rest": 45}, "states_at_the_fermi_level_per_eV_per_atom_of_its_element": {"La 5d": 1.41, "La 4f": 0.13, "Ag 4d": 0.051, "Zn 3d": 0.009}}, "ground_state": {"method": "r²SCAN", "program": "our DFT code", "energy_above_hull_meV_per_atom": 23, "magnetic_order": "none"}, "notes_on_the_results": {"notes": ["Within 1.5 eV of the Fermi level the density of states, per eV and atom and averaged over about 0.1 eV, is highest (0.83) at the upper end of that range. Within 1.5 eV of the Fermi level it is lowest (0.35) at the lower end of that range.", "The rest of the states lies in shells that aren't named, such as most elements' outer s, or in no orbital, as between the atoms. At the Fermi level it is so large that the named shells are a poor description. Most metals' empty p shells aren't projected on, so their neighbours' counts and shares take in part of that weight.", "The remaining notes are on the crystal's structure and ground state.", "Another structure of this formula, one from Alexandria in space group Pmmm too but with its atoms arranged differently, lies 19 meV per atom below the crystal."]}, "run_times": {"this_property": ["Our DFT code, r²SCAN single point with density of states (12 atoms, 192 k-points, 1,260-point k-mesh for the density of states): 53 s on 16 vCPUs (Intel Xeon)."]}}